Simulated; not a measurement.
{"formula": "Y6C2TeSe3", "space_group": "C2/m", "property": "band gap", "method": {"name": "HSE06, without phonons or spin–orbit coupling, but for the values that name the coupling", "program": "dft", "known_error": "In our tests HSE06 closed several narrow gaps, of up to 0.3 eV, and an optical one of 0.75 eV. A zero can also be false where the real crystal has a lower symmetry."}, "notes": ["The calculation keeps the crystal's symmetry, so it could miss a gap that needs orbitals or charges to order, or atoms to pair."], "structure": {"cell": {"a": 17.454, "b": 3.897, "c": 8.156, "beta": 103.17}, "sites": [["Y", "4i", 0.1775, 0, 0.1374], ["Y", "4i", 0.1792, 0, 0.5624], ["Y", "4i", 0.4714, 0, 0.7187], ["C", "4i", 0.328, 0, 0.6594], ["Te", "2a", 0, 0, 0], ["Se", "2c", 0, 0, 0.5], ["Se", "4i", 0.3404, 0, 0.165]], "relaxed_in": "r²SCAN", "starting_structure": "a calculated one from the Alexandria database"}, "values": {"band_gap_eV": 0.0, "band_gap_with_spin_orbit_eV": 0.0}, "ground_state": {"method": "r²SCAN", "program": "dft", "energy_above_hull_meV_per_atom": 44, "band_gap_eV": 0.0, "band_gap_with_spin_orbit_eV": 0.0, "magnetic_order": "none"}, "notes_on_the_results": {"notes": ["When HSE06 is made self-consistent with spin–orbit coupling, there is still no gap."]}, "run_times": {"this_property": ["HSE06 single point with band energies (12 atoms, 64 k-points, bands at 11 k-points): 42 s on 16 vCPUs (AMD EPYC).", "r²SCAN+SOC single point with band energies (12 atoms, 108 k-points, with a search for the band edges over many further k-points): 38 s on 16 vCPUs (AMD EPYC).", "HSE06+SOC single point with band energies (12 atoms, 64 k-points, bands at 4 k-points): 2.9 min on 32 vCPUs (AMD EPYC).", "Together these used 1.9 vCPU-hours."]}}